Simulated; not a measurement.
{"formula": "MgS2O7", "space_group": "P-1", "property": "point defect", "of": {"defect": "interstitial Mg"}, "method": {"name": "r²SCAN supercell at one k-point, searched from several starting structures in PBEsol, corrected for its size, and set against HSE06's band edges", "program": "VASP 6.6.1, with our DFT code for the band edges and the permittivity, and pydefect 0.10.1 for the correction"}, "notes": ["Charges from +2 to 0 were calculated, in a supercell of 60 atoms whose images lie 9.6 Å apart. There, at one mean-value k-point, away from Γ, VASP relaxed seven defect structures with PBEsol, and then, with r²SCAN, the best at each charge that the defect held. A relaxation stops, often at its first step in the second functional, once it is predicted to gain under 4 meV more in the first or 8 meV in the second, and that gain is counted. One that runs out of steps may have up to 50 meV left. The size correction (after Kumagai and Oba) uses a static permittivity of 3.8 to 5.1 by axis.", "Only its likeliest places were calculated, so a lower one may have been missed. Only the nearest neighbours are listed, so longer bonds may be left out.", "The remaining notes are on the crystal's structure and ground state.", "The gap in r²SCAN is typically 20 to 30% too narrow, by our tests."], "caution": "Some of these results are doubtful; see the notes after them.", "structure": {"cell": {"a": 4.912, "b": 6.978, "c": 8.241, "alpha": 92.39, "beta": 94.72, "gamma": 105.92}, "sites": [["Mg", "1a", 0, 0, 0], ["Mg", "1h", 0.5, 0.5, 0.5], ["S", "2i", 0.0032, 0.6427, 0.2661], ["S", "2i", 0.3689, 0.7506, 0.811], ["O", "2i", 0.0885, 0.8072, 0.1643], ["O", "2i", 0.1597, 0.3208, 0.6034], ["O", "2i", 0.159, 0.8596, 0.8199], ["O", "2i", 0.2175, 0.5245, 0.8624], ["O", "2i", 0.2308, 0.5571, 0.3155], ["O", "2i", 0.3969, 0.1894, 0.0633], ["O", "2i", 0.4464, 0.7294, 0.6469]], "relaxed_in": "r²SCAN", "starting_structure": "a calculated one from the Materials Project"}, "values": {"stable_charges": null, "transition_levels": null, "formation_energy_with_fermi_level_at_valence_band_top_eV": null, "formation_energy_with_fermi_level_in_mid_gap_eV": null}, "ground_state": {"method": "r²SCAN", "program": "our DFT code", "energy_above_hull_meV_per_atom": 0, "magnetic_order": "none"}, "notes_on_the_results": {"notes": ["The band edges are HSE06's, by our DFT code, 7.9 eV apart. Aligned by the mean electrostatic potential, HSE06's valence-band top lies 0.87 eV below r²SCAN's, and its conduction-band bottom 0.44 eV above r²SCAN's, whose gap is 6.55 eV with the supercell's settings. Unless it is said below, a deep level stays put while those edges move, so its depth changes by that edge's shift.", "The defect's levels aren't settled, since at a charge of 0 the whole cell rearranged. Started from the same rearrangement, the perfect supercell gains nothing that matters in PBEsol, so the rearrangement is the defect's own, and reaches too far for this cell.", "The study goes on without counting those runs of the defect, so none of the numbers below is settled. As the Fermi level rises through the gap, the defect's charge goes from +2 to +1, then 0. (+2/+1) lies 2.54 eV above the valence-band top and 5.33 eV below the conduction-band bottom: its electron traps itself on and around one O (one with 2 S neighbours). That comes from the closed shell's own orbital, counted from the band edge, which avoids the self-interaction that spreads such a carrier. This level moves with that edge, so HSE06's shift is no part of its depth. In our tests an electron that spreads this far over its neighbours came out up to 1 eV deeper than in HSE06, where that charge often wasn't stable. (+1/0) isn't settled: at a charge of 0, a state that holds its electron may be missing. It isn't known whether the defect can turn negative.", "At a charge of +2, it has 5 O at 2.03 to 2.40 Å. At a charge of +1 the defect has the trapped electron. 30% of its orbital is on one O, with 28% on one S and 33% in all on three more O nearby. The first O's 2 bonds to S, of 1.57 to 1.73 Å, change by between −0.20 and +0.58 Å. The angle between those two bonds closes from 121° to 107°.", "Formation energy, not settled: 3.89 eV with the Fermi level in mid-gap (−2.58 eV at the valence-band top and 7.57 eV or less at the conduction-band bottom), under the conditions of growth that favour the defect most, with a chemical potential, counted from the element at 0 K, of −5.82 eV for Mg, in equilibrium with elemental S and solid MgSO₄ from the Materials Project. Under the conditions that favour it least, it costs 2.07 eV more. Where the energy is below zero, the defect would form until it had moved the Fermi level.", "At a charge of +1 the defect can capture a hole from the valence-band top, which frees 2.54 eV. Its luminescence isn't settled, since its levels aren't, so these numbers are only for information. The atoms then move, by 4.0 amu^½ Å in mass-weighted distance, and give 2.97 eV to phonons, which is more than that, so it gives off no light. Of that relaxation, 0.52 eV is the correction for the cell's size, mostly for the ions' polarisation beyond it. The motion and its forces are only those within the cell. By the forces that set off that motion, the phonons' mean energy is 47 meV, and so the Huang–Rhys factor is 63. The two states' parabolas cross 0.02 eV up, which is the classical barrier to capture without light. Any error in HSE06's gap passes into these energies.", "At a charge of 0 at least one starting structure didn't settle, or rearranged the whole cell, and is left out.", "These further numbers aren't settled. Another state at a charge of 0 isn't counted, since the whole cell rearranged. If it is counted, then by r²SCAN's own states, at +2, +1 and 0, without the trapped one, the metastable (+1/0) lies 3.34 eV above the valence-band top, and (+2/0) lies 3.56 eV above the valence-band top."], "on_the_method": {"known_error": "This sort of defect wasn't checked systematically, but donors' levels deeper than 0.1 eV were 0.4 eV from measured ones on average, and anion vacancies' 0.6 eV; formation energies were 0.5 eV off for Schottky and Frenkel pairs, nearly all in halides, and a like calculation of neutral oxygen vacancies was 0.8 eV off."}}, "run_times": {"this_property": ["Our DFT code, r²SCAN single point (20 atoms, 40 k-points): 12 s on 4 vCPUs (Intel Xeon 6975P-C).", "Our DFT code, HSE06 single point (20 atoms, 24 k-points): 55 s on 16 vCPUs (Intel Xeon).", "Our DFT code, r²SCAN single point with band energies (20 atoms, 72 k-points, bands at 4 k-points): 14 s on 4 vCPUs (AMD EPYC 9R45).", "Our DFT code, r²SCAN DFPT Γ-point phonons, permittivity and Born charges with their ground state (20 atoms, 40 k-points, further k-points of its own for the field's response): 4 s on one H100 GPU.", "pydefect, finite-size charge corrections, 15 runs: 1 to 3 s each on 4 vCPUs, summing to 30 s.", "Its runs, timed or not, include those on the perfect crystal, and any on an element, but not those behind its hull of competing phases."]}}